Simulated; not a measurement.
{"formula": "PbSO4", "space_group": "Pnma", "property": "relaxed structure and ground state", "method": {"name": "RPBE", "program": "dft", "in_general": "The crystal is relaxed with density functional theory in a plane-wave PAW code, using RPBE, a GGA functional, with spin. DFT starts from a learned potential's guess (PET-MAD or PET-OMat) where that lies near the starting structure, and from the starting structure too where the guess goes far. A few collinear magnetic orders are tried wherever a moment survives, and the relaxation keeps the starting symmetry unless such an order lowers it. All this is at 0 K, for perfectly ordered crystals, without zero-point energy, spin–orbit coupling, a Hubbard U or long-range dispersion forces.", "caveats": ["Spin–orbit coupling, which is left out, may narrow this gap. In our tests on 186 insulators with lead, pooled over methods from PBE and r²SCAN to hybrids and G₀W₀, it took 0.3 eV off the gap in the median, and up to 1.4."]}, "structure": {"cell": {"a": 9.018, "b": 5.757, "c": 7.352}, "sites": [["Pb", "4c", 0.2268, 0.25, 0.1816], ["S", "4c", 0.0703, 0.25, 0.6715], ["O", "4c", 0.1913, 0.25, 0.5304], ["O", "4c", 0.4191, 0.25, 0.9074], ["O", "8d", 0.0895, 0.0365, 0.791]], "relaxed_in": "RPBE", "starting_structure": "a measured one from the Crystallography Open Database", "before_relaxation": {"space_group": "Pnma", "cell": {"a": 8.48, "b": 5.398, "c": 6.958}, "sites": [["Pb", "4c", 0.1878, 0.25, 0.1672], ["S", "4c", 0.0638, 0.25, 0.6837], ["O", "4c", 0.1928, 0.25, 0.5474], ["O", "4c", 0.4079, 0.25, 0.9047], ["O", "8d", 0.0809, 0.0253, 0.809]]}}, "values": {"volume_Å3_per_atom": 15.9, "density_g_per_cm3": 5.28, "formation_energy_eV_per_atom": -1.281, "band_gap_eV": 4.11, "least_direct_gap_eV": 4.14, "magnetic_order": "none"}, "measured": ["Measured at an unlisted temperature: a = 8.480 Å, b = 5.398 Å and c = 6.958 Å (Antao, American Mineralogist, 2012; COD 9015524). The relaxed volume is 19.8% larger. In the measured cell, the relaxed fractional coordinates put every atom within 0.35 Å of its measured place."], "notes_on_the_results": {"notes": ["Relaxed PbSO₄: space group Pnma, 24 atoms in the primitive cell, 15.90 Å³ per atom, 5.28 g/cm³", "Neighbours: Pb has 4 O (2 at 2.47, 1 at 2.58 and 1 at 2.66 Å) [PbO₄, all to one side, with angles of 76, 79, 84 and 146°; 2 more O at 3.17 Å]. S has 4 O (1 at 1.48, 1 at 1.51 and 2 at 1.52 Å). O1 has 1 S at 1.51 Å and 1 Pb at 2.58 Å (S–O–Pb 141°). O2 has 1 S at 1.48 Å and 1 Pb at 2.66 Å (S–O–Pb 154°). O3 has 1 S at 1.52 Å and 1 Pb at 2.47 Å (S–O–Pb 115°).", "Formation energy: −1.281 eV per atom, from fcc Pb (space group Fm-3m), orthorhombic S₈ (space group Fddd) and O₂ molecules.", "Magnetism: no moments survive from a start with parallel spins.", "Band gap (RPBE): 4.11 eV, indirect, from a point near k = (0, 0.25, 0) to Γ. At their nearest, the two edges' k-points lie 0.27 Å⁻¹ apart. The least direct gap is 4.14 eV, at Γ. Spin–orbit coupling, which is left out, may narrow this gap. In our tests on 186 insulators with lead, pooled over methods from PBE and r²SCAN to hybrids and G₀W₀, it took 0.3 eV off the gap in the median, and up to 1.4. Here k is in the reciprocal axes of the conventional cell."]}, "run_times": {"this_calculation": ["RPBE single point (24 atoms, 36 k-points, spin-polarised): 16 s on 4 vCPUs (AMD EPYC).", "RPBE relaxation, 2 runs (24 atoms): 36 s (24 k-points, 2 steps) and 5.1 min (36 k-points, 29 steps) on 4 vCPUs (Intel Xeon).", "RPBE relaxation (24 atoms, 96 k-points, 2 steps): 20 s on 16 vCPUs (Intel Xeon).", "RPBE single point with band energies (24 atoms, 24 k-points, bands at 53 k-points): 6 s on 16 vCPUs (AMD EPYC).", "RPBE single point with band energies, 2 runs (24 atoms, 24 k-points): 9 s (bands at 12 k-points) and 21 s (bands at 8 k-points) on 4 vCPUs.", "Together these used 33 vCPU-minutes."]}}